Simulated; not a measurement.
{"material": "amorphous Ga₀.₈Hf₀.₂O₁.₆ on GaN", "family": "amorphous insulators on GaN and silicon carbide", "design": {"channel": "GaN", "host": "Ga", "guest": "Hf", "share": 0.2, "nitrogen": 0}, "what": "one periodic stack of amorphous Ga₀.₈Hf₀.₂O₁.₆ and GaN(0001), with two interfaces", "formula": "Ga156Hf9H18N120O81", "method": "Quenched from the melt with the learned potential PET-MAD, and partly relaxed in r²SCAN with the channel's inner planes held. The barriers use this stack's line-up, HSE06 edges for the channel, and dielectric-dependent PBE0 edges for the vibrating glass. The channel is two mirrored halves, whose backs are capped with hydrogen and face each other across a gap.", "check_against_measurements": {"summary": "Barriers for holes were compared with 18 photoemission values from three groups, mostly of simple oxides on GaN. A change of insulator within one group's values was 0.63 eV off, against 1.03 eV for predicting no change, but among the metal oxides alone it was hardly better than predicting no change. Barriers for electrons failed the same check (1.6 eV off, no better than no change), and oxynitrides, the interface's own dipole and the other properties are unchecked.", "properties": {"barrier for holes": {"bar": "missed, with an error in a change of 0.63 eV, where 0.5 was allowed and predicting no change gives 1.03", "least_change_taken_as_resolved": "0.65 eV"}}, "failed": {"barrier for electrons": "an error in a change of 1.63 eV, against a bar of 0.50 and 1.60 for predicting no change"}}, "known_limit": "Against 12 measured cases on GaN and SiC, ten of this method's conduction edges were within about 0.8 eV, as often high as low. MgO's was about 3 eV too low, and that of an oxide of Al and Ti 1.5 eV too high. So a change in the barrier for electrons between insulators was no better than predicting none.", "caveats": ["By our own rule, a cell is partly crystallised if its cations' strongest Bragg peak is over half a perfect crystal's. Glassy ones have 0.15 to 0.4 of it, and some lie between.", "The hybrid's gaps of these glasses can miss those of real films by about 2 eV either way. Silica's is 9.9 eV against a measured 8.9 (Afanas'ev and Stesmans, 2000), and MgO's barriers on GaN are 2.3 eV for holes and 0.1 for electrons, against a measured 1.2 and 2.8 (Supardan and colleagues, 2019)."], "against_photoemission": "This very pair wasn't compared. In the check's Ga₂O₃ on GaN, the insulator's conduction edge over the channel's valence edge is 0.38 eV below one group's measured value, and the barrier for holes is within 0.1 eV of one group's measured value. This design may miss by another amount.", "quench_ps": 13.8, "partly_crystallised": false, "strongest_bragg_peak_of_the_cations": 0.213, "barriers_ev": {"electrons": 0.612, "holes": 1.311}, "r2scan_gap_at_one_k_point_ev": 2.21, "largest_force_left_ev_angstrom": 0.102, "structure_from_learned_potential": {"lattice_angstrom": [[9.567, 5.524, 0.0], [-9.567, 5.524, 0.0], [0.0, 0.0, 45.946]], "sites_fractional": [["Ga", 0.9993, 0.4997, 0.6126], ["Ga", 0.1691, 0.8374, 0.607], ["Ga", 0.0009, 0.0008, 0.6085], ["Ga", 0.1639, 0.3352, 0.6086], ["Ga", 0.3316, 0.6702, 0.6125], ["Ga", 0.3339, 0.1717, 0.6093], ["Ga", 0.5031, 0.5081, 0.6103], ["Ga", 0.6692, 0.8345, 0.6104], ["Ga", 0.5008, 0.9995, 0.6116], ["Ga", 0.6634, 0.3343, 0.6105], ["Ga", 0.8371, 0.6648, 0.6076], ["Ga", 0.8376, 0.1702, 0.612], ["N", 0.1639, 0.6652, 0.5969], ["N", 0.3398, 0.0071, 0.5962], ["N", 0.1667, 0.1684, 0.5955], ["N", 0.3336, 0.504, 0.5975], ["N", 0.5005, 0.833, 0.597], ["N", 0.5003, 0.3388, 0.5964], ["N", 0.6711, 0.6702, 0.5963], ["N", 0.8343, 0.003, 0.5968], ["N", 0.6676, 0.168, 0.5983], ["N", 0.8328, 0.4955, 0.5962], ["N", 0.9998, 0.8347, 0.5948], ["N", 0.9975, 0.3358, 0.5961], ["Ga", 0.166, 0.6651, 0.5543], ["Ga", 0.3353, 0.0017, 0.5538], ["Ga", 0.1668, 0.1668, 0.5535], ["Ga", 0.3336, 0.5011, 0.5545], ["Ga", 0.4997, 0.833, 0.5546], ["Ga", 0.5004, 0.3343, 0.554], ["Ga", 0.6671, 0.6673, 0.5538], ["Ga", 0.8332, 0.0006, 0.5542], ["Ga", 0.6669, 0.1667, 0.555], ["Ga", 0.8338, 0.4986, 0.554], ["Ga", 0.9999, 0.8338, 0.553], ["Ga", 0.9987, 0.3336, 0.5541], ["N", 0.0, 0.5, 0.5402], ["N", 0.1667, 0.8333, 0.5402], ["N", 0.0, 0.0, 0.5402], ["N", 0.1667, 0.3333, 0.5402], ["N", 0.3333, 0.6667, 0.5402], ["N", 0.3333, 0.1667, 0.5402], ["N", 0.5, 0.5, 0.5402], ["N", 0.6667, 0.8333, 0.5402], ["N", 0.5, 0.0, 0.5402], ["N", 0.6667, 0.3333, 0.5402], ["N", 0.8333, 0.6667, 0.5402], ["N", 0.8333, 0.1667, 0.5402], ["Ga", 0.0, 0.5, 0.4976], ["Ga", 0.1667, 0.8333, 0.4976], ["Ga", 0.0, 0.0, 0.4976], ["Ga", 0.1667, 0.3333, 0.4976], ["Ga", 0.3333, 0.6667, 0.4976], ["Ga", 0.3333, 0.1667, 0.4976], ["Ga", 0.5, 0.5, 0.4976], ["Ga", 0.6667, 0.8333, 0.4976], ["Ga", 0.5, 0.0, 0.4976], ["Ga", 0.6667, 0.3333, 0.4976], ["Ga", 0.8333, 0.6667, 0.4976], ["Ga", 0.8333, 0.1667, 0.4976], ["N", 0.1667, 0.6667, 0.4837], ["N", 0.3333, 1.0, 0.4837], ["N", 0.1667, 0.1667, 0.4837], ["N", 0.3333, 0.5, 0.4837], ["N", 0.5, 0.8333, 0.4837], ["N", 0.5, 0.3333, 0.4837], ["N", 0.6667, 0.6667, 0.4837], ["N", 0.8333, 1.0, 0.4837], ["N", 0.6667, 0.1667, 0.4837], ["N", 0.8333, 0.5, 0.4837], ["N", 0.0, 0.8333, 0.4837], ["N", 1.0, 0.3333, 0.4837], ["Ga", 0.1667, 0.6667, 0.4411], ["Ga", 0.3333, 1.0, 0.4411], ["Ga", 0.1667, 0.1667, 0.4411], ["Ga", 0.3333, 0.5, 0.4411], ["Ga", 0.5, 0.8333, 0.4411], ["Ga", 0.5, 0.3333, 0.4411], ["Ga", 0.6667, 0.6667, 0.4411], ["Ga", 0.8333, 1.0, 0.4411], ["Ga", 0.6667, 0.1667, 0.4411], ["Ga", 0.8333, 0.5, 0.4411], ["Ga", 0.0, 0.8333, 0.4411], ["Ga", 1.0, 0.3333, 0.4411], ["N", 0.0, 0.5, 0.4272], ["N", 0.1667, 0.8333, 0.4272], ["N", 0.0, 0.0, 0.4272], ["N", 0.1667, 0.3333, 0.4272], ["N", 0.3333, 0.6667, 0.4272], ["N", 0.3333, 0.1667, 0.4272], ["N", 0.5, 0.5, 0.4272], ["N", 0.6667, 0.8333, 0.4272], ["N", 0.5, 0.0, 0.4272], ["N", 0.6667, 0.3333, 0.4272], ["N", 0.8333, 0.6667, 0.4272], ["N", 0.8333, 0.1667, 0.4272], ["Ga", 0.0, 0.5, 0.3846], ["Ga", 0.1667, 0.8333, 0.3846], ["Ga", 0.0, 0.0, 0.3846], ["Ga", 0.1667, 0.3333, 0.3846], ["Ga", 0.3333, 0.6667, 0.3846], ["Ga", 0.3333, 0.1667, 0.3846], ["Ga", 0.5, 0.5, 0.3846], ["Ga", 0.6667, 0.8333, 0.3846], ["Ga", 0.5, 0.0, 0.3846], ["Ga", 0.6667, 0.3333, 0.3846], ["Ga", 0.8333, 0.6667, 0.3846], ["Ga", 0.8333, 0.1667, 0.3846], ["N", 0.1667, 0.6667, 0.3706], ["N", 0.3333, 1.0, 0.3706], ["N", 0.1667, 0.1667, 0.3706], ["N", 0.3333, 0.5, 0.3706], ["N", 0.5, 0.8333, 0.3706], ["N", 0.5, 0.3333, 0.3706], ["N", 0.6667, 0.6667, 0.3706], ["N", 0.8333, 1.0, 0.3706], ["N", 0.6667, 0.1667, 0.3706], ["N", 0.8333, 0.5, 0.3706], ["N", 0.0, 0.8333, 0.3706], ["N", 1.0, 0.3333, 0.3706], ["H", 0.3333, 1.0, 0.3484], ["H", 0.1667, 0.1667, 0.3484], ["H", 0.3333, 0.5, 0.3484], ["H", 0.5, 0.8333, 0.3484], ["H", 0.6667, 0.6667, 0.3484], ["H", 0.6667, 0.1667, 0.3484], ["H", 0.8333, 0.5, 0.3484], ["H", 0.0, 0.8333, 0.3484], ["H", 1.0, 0.3333, 0.3484], ["Ga", 0.9999, 0.4976, 0.9979], ["Ga", 0.164, 0.8281, 0.0004], ["Ga", 0.9978, 0.9941, 0.9988], ["Ga", 0.1667, 0.3381, 0.0006], ["Ga", 0.3352, 0.6649, 0.0013], ["Ga", 0.3271, 0.1579, 0.0013], ["Ga", 0.4976, 0.4958, 0.9999], ["Ga", 0.6683, 0.8319, 0.0022], ["Ga", 0.5054, 0.9994, 0.9981], ["Ga", 0.6664, 0.3303, 0.9995], ["Ga", 0.8302, 0.6588, 0.0008], ["Ga", 0.8371, 0.1724, 0.9989], ["N", 0.1661, 0.6627, 0.0135], ["N", 0.3351, 0.9945, 0.0135], ["N", 0.1621, 0.1647, 0.0129], ["N", 0.336, 0.4994, 0.0151], ["N", 0.5018, 0.8338, 0.0145], ["N", 0.4976, 0.3279, 0.0133], ["N", 0.6641, 0.6613, 0.0145], ["N", 0.8359, 0.0028, 0.0131], ["N", 0.6669, 0.1659, 0.0134], ["N", 0.8324, 0.4946, 0.0138], ["N", 0.9967, 0.8287, 0.0144], ["N", 0.0001, 0.3353, 0.0148], ["Ga", 0.166, 0.6655, 0.0561], ["Ga", 0.3343, 0.9988, 0.0562], ["Ga", 0.1655, 0.1665, 0.0561], ["Ga", 0.3339, 0.4999, 0.0569], ["Ga", 0.5001, 0.834, 0.0566], ["Ga", 0.5003, 0.333, 0.0561], ["Ga", 0.6661, 0.6654, 0.0567], ["Ga", 0.8346, 0.0016, 0.056], ["Ga", 0.6667, 0.1665, 0.0559], ["Ga", 0.8336, 0.4989, 0.0562], ["Ga", 0.9996, 0.8329, 0.0565], ["Ga", 0.9997, 0.3339, 0.0564], ["N", 0.0, 0.5, 0.0705], ["N", 0.1667, 0.8333, 0.0705], ["N", 0.0, 0.0, 0.0705], ["N", 0.1667, 0.3333, 0.0705], ["N", 0.3333, 0.6667, 0.0705], ["N", 0.3333, 0.1667, 0.0705], ["N", 0.5, 0.5, 0.0705], ["N", 0.6667, 0.8333, 0.0705], ["N", 0.5, 0.0, 0.0705], ["N", 0.6667, 0.3333, 0.0705], ["N", 0.8333, 0.6667, 0.0705], ["N", 0.8333, 0.1667, 0.0705], ["Ga", 0.0, 0.5, 0.1131], ["Ga", 0.1667, 0.8333, 0.1131], ["Ga", 0.0, 0.0, 0.1131], ["Ga", 0.1667, 0.3333, 0.1131], ["Ga", 0.3333, 0.6667, 0.1131], ["Ga", 0.3333, 0.1667, 0.1131], ["Ga", 0.5, 0.5, 0.1131], ["Ga", 0.6667, 0.8333, 0.1131], ["Ga", 0.5, 0.0, 0.1131], ["Ga", 0.6667, 0.3333, 0.1131], ["Ga", 0.8333, 0.6667, 0.1131], ["Ga", 0.8333, 0.1667, 0.1131], ["N", 0.1667, 0.6667, 0.127], ["N", 0.3333, 1.0, 0.127], ["N", 0.1667, 0.1667, 0.127], ["N", 0.3333, 0.5, 0.127], ["N", 0.5, 0.8333, 0.127], ["N", 0.5, 0.3333, 0.127], ["N", 0.6667, 0.6667, 0.127], ["N", 0.8333, 1.0, 0.127], ["N", 0.6667, 0.1667, 0.127], ["N", 0.8333, 0.5, 0.127], ["N", 0.0, 0.8333, 0.127], ["N", 1.0, 0.3333, 0.127], ["Ga", 0.1667, 0.6667, 0.1696], ["Ga", 0.3333, 1.0, 0.1696], ["Ga", 0.1667, 0.1667, 0.1696], ["Ga", 0.3333, 0.5, 0.1696], ["Ga", 0.5, 0.8333, 0.1696], ["Ga", 0.5, 0.3333, 0.1696], ["Ga", 0.6667, 0.6667, 0.1696], ["Ga", 0.8333, 1.0, 0.1696], ["Ga", 0.6667, 0.1667, 0.1696], ["Ga", 0.8333, 0.5, 0.1696], ["Ga", 0.0, 0.8333, 0.1696], ["Ga", 1.0, 0.3333, 0.1696], ["N", 0.0, 0.5, 0.1835], ["N", 0.1667, 0.8333, 0.1835], ["N", 0.0, 0.0, 0.1835], ["N", 0.1667, 0.3333, 0.1835], ["N", 0.3333, 0.6667, 0.1835], ["N", 0.3333, 0.1667, 0.1835], ["N", 0.5, 0.5, 0.1835], ["N", 0.6667, 0.8333, 0.1835], ["N", 0.5, 0.0, 0.1835], ["N", 0.6667, 0.3333, 0.1835], ["N", 0.8333, 0.6667, 0.1835], ["N", 0.8333, 0.1667, 0.1835], ["Ga", 0.0, 0.5, 0.2261], ["Ga", 0.1667, 0.8333, 0.2261], ["Ga", 0.0, 0.0, 0.2261], ["Ga", 0.1667, 0.3333, 0.2261], ["Ga", 0.3333, 0.6667, 0.2261], ["Ga", 0.3333, 0.1667, 0.2261], ["Ga", 0.5, 0.5, 0.2261], ["Ga", 0.6667, 0.8333, 0.2261], ["Ga", 0.5, 0.0, 0.2261], ["Ga", 0.6667, 0.3333, 0.2261], ["Ga", 0.8333, 0.6667, 0.2261], ["Ga", 0.8333, 0.1667, 0.2261], ["N", 0.1667, 0.6667, 0.24], ["N", 0.3333, 1.0, 0.24], ["N", 0.1667, 0.1667, 0.24], ["N", 0.3333, 0.5, 0.24], ["N", 0.5, 0.8333, 0.24], ["N", 0.5, 0.3333, 0.24], ["N", 0.6667, 0.6667, 0.24], ["N", 0.8333, 1.0, 0.24], ["N", 0.6667, 0.1667, 0.24], ["N", 0.8333, 0.5, 0.24], ["N", 0.0, 0.8333, 0.24], ["N", 1.0, 0.3333, 0.24], ["H", 0.3333, 1.0, 0.2622], ["H", 0.1667, 0.1667, 0.2622], ["H", 0.3333, 0.5, 0.2622], ["H", 0.5, 0.8333, 0.2622], ["H", 0.6667, 0.6667, 0.2622], ["H", 0.6667, 0.1667, 0.2622], ["H", 0.8333, 0.5, 0.2622], ["H", 0.0, 0.8333, 0.2622], ["H", 1.0, 0.3333, 0.2622], ["O", 0.0478, 0.3629, 0.8791], ["O", 0.6342, 0.47, 0.7744], ["Ga", 0.992, 0.6954, 0.8398], ["O", 0.3759, 0.3181, 0.703], ["Ga", 0.3725, 0.4281, 0.8362], ["O", 0.6304, 0.9382, 0.9109], ["O", 0.7774, 0.795, 0.8031], ["Ga", 0.7419, 0.2117, 0.811], ["O", 0.152, 0.8318, 0.9608], ["O", 0.1335, 0.241, 0.7572], ["Hf", 0.8223, 0.3669, 0.7384], ["O", 0.0963, 0.8016, 0.6958], ["O", 0.9058, 0.1547, 0.912], ["Ga", 0.1185, 0.7079, 0.9303], ["Hf", 0.5583, 0.2913, 0.8738], ["Ga", 0.0536, 0.3511, 0.7678], ["O", 0.8805, 0.556, 0.7222], ["O", 0.7806, 0.7815, 0.9065], ["O", 0.4996, 0.5652, 0.8103], ["Ga", 0.7525, 0.9076, 0.8296], ["O", 0.8722, 0.6587, 0.647], ["Ga", 0.3516, 0.5206, 0.9397], ["O", 0.3515, 0.7722, 0.7072], ["O", 0.3921, 0.4734, 0.7469], ["O", 0.2225, 0.8916, 0.9113], ["O", 0.8444, 0.7748, 0.6923], ["O", 0.5948, 0.7876, 0.8528], ["Ga", 0.5266, 0.3055, 0.7989], ["O", 0.869, 0.9878, 0.8585], ["O", 0.1992, 0.5077, 0.7811], ["O", 0.1705, 0.3962, 0.9632], ["O", 0.3176, 0.1431, 0.961], ["O", 0.3098, 0.7694, 0.8673], ["O", 0.1243, 0.3062, 0.6474], ["Ga", 0.0025, 0.8318, 0.665], ["O", 0.6741, 0.9988, 0.7056], ["O", 0.0798, 0.1909, 0.6979], ["O", 0.3833, 0.2055, 0.7575], ["O", 0.4281, 0.3822, 0.8683], ["O", 0.3324, 0.2136, 0.6491], ["Ga", 0.4521, 0.1042, 0.7365], ["O", 0.816, 0.3241, 0.6947], ["Ga", 0.2297, 0.334, 0.7211], ["Ga", 0.6732, 0.999, 0.6672], ["O", 0.0251, 0.9984, 0.649], ["O", 0.6008, 0.1674, 0.8975], ["O", 0.4642, 0.4578, 0.9594], ["Ga", 0.35, 0.6256, 0.6853], ["O", 0.0164, 0.5598, 0.8568], ["Ga", 0.9522, 0.7522, 0.7224], ["O", 0.8569, 0.2229, 0.9604], ["Ga", 0.4761, 0.3031, 0.9457], ["O", 0.2373, 0.3866, 0.9128], ["Ga", 0.4871, 0.3666, 0.6689], ["Ga", 0.276, 0.2647, 0.8935], ["O", 0.4204, 0.2437, 0.9093], ["Ga", 0.1775, 0.5584, 0.8745], ["Hf", 0.996, 0.3177, 0.6817], ["Ga", 0.5331, 0.8519, 0.7238], ["O", 0.2964, 0.5415, 0.8467], ["O", 0.873, 0.3114, 0.7804], ["Ga", 0.5235, 0.8233, 0.9433], ["O", 0.6411, 0.4962, 0.6964], ["Ga", 0.8043, 0.6421, 0.89], ["O", 0.7505, 0.2725, 0.848], ["Ga", 0.8931, 0.3771, 0.8723], ["O", 0.5262, 0.6869, 0.7008], ["Ga", 0.5435, 0.934, 0.7844], ["Ga", 0.9571, 0.8431, 0.7889], ["Ga", 0.7124, 0.5963, 0.8141], ["Hf", 0.5331, 0.414, 0.7353], ["Ga", 0.9929, 0.1048, 0.8842], ["O", 0.1131, 0.0184, 0.8015], ["O", 0.9245, 0.669, 0.8018], ["O", 0.4804, 0.6717, 0.9149], ["Hf", 0.8149, 0.4886, 0.6759], ["O", 0.8003, 0.6368, 0.9607], ["O", 0.9729, 0.4666, 0.6533], ["O", 0.9905, 0.9559, 0.9584], ["O", 0.6796, 0.8409, 0.6508], ["Hf", 0.711, 0.1336, 0.9264], ["O", 0.6796, 0.8257, 0.9621], ["Ga", 0.1581, 0.1713, 0.6645], ["O", 0.5032, 0.9835, 0.652], ["O", 0.3406, 0.2726, 0.8102], ["Hf", 0.4038, 0.6084, 0.7788], ["O", 0.5725, 0.1684, 0.7951], ["O", 0.2058, 0.461, 0.6971], ["O", 0.3748, 0.049, 0.7011], ["O", 0.8529, 0.3605, 0.913], ["O", 0.7056, 0.0231, 0.8068], ["O", 0.6159, 0.2783, 0.7327], ["O", 0.5495, 0.9971, 0.9587], ["O", 0.3136, 0.69, 0.6516], ["Hf", 0.3089, 0.8828, 0.6784], ["O", 0.6229, 0.4135, 0.8309], ["Ga", 0.224, 0.1717, 0.7785], ["O", 0.4094, 0.7807, 0.8045], ["Ga", 0.1698, 0.9957, 0.9379], ["O", 0.1627, 0.5803, 0.9146], ["O", 0.1763, 0.8678, 0.6457], ["O", 0.8345, 0.156, 0.6528], ["O", 0.486, 0.9723, 0.7505], ["O", 0.8186, 0.6723, 0.8514], ["Ga", 0.6303, 0.7936, 0.8921], ["Ga", 0.8182, 0.4887, 0.9372], ["Ga", 0.8216, 0.8036, 0.9461], ["O", 0.5218, 0.5349, 0.6508], ["O", 0.9934, 0.8707, 0.7511], ["O", 0.9437, 0.6519, 0.9134], ["O", 0.3695, 0.0963, 0.8561], ["O", 0.6459, 0.3589, 0.6509], ["O", 0.127, 0.8756, 0.849], ["O", 0.5501, 0.7871, 0.7596], ["Ga", 0.4144, 0.7337, 0.8422], ["O", 0.6869, 0.4602, 0.8998], ["O", 0.987, 0.5147, 0.9577], ["Hf", 0.0356, 0.3607, 0.9291], ["O", 0.366, 0.6775, 0.9616], ["Ga", 0.2818, 0.9185, 0.8741], ["Ga", 0.6616, 0.6934, 0.677], ["Ga", 0.1983, 0.0697, 0.8394], ["O", 0.9882, 0.3435, 0.7296], ["O", 0.6533, 0.3346, 0.9576], ["O", 0.156, 0.1926, 0.8581], ["O", 0.1275, 0.086, 0.9076]]}, "structure_after_r2scan": {"lattice_angstrom": [[9.567, 5.524, 0.0], [-9.567, 5.524, 0.0], [0.0, 0.0, 45.946]], "sites_fractional": [["Ga", 0.9997, 0.4994, 0.6129], ["Ga", 0.1698, 0.8372, 0.6077], ["Ga", 0.0015, 0.0007, 0.609], ["Ga", 0.1644, 0.3352, 0.6089], ["Ga", 0.3324, 0.6703, 0.6127], ["Ga", 0.3343, 0.1715, 0.6095], ["Ga", 0.504, 0.5078, 0.6106], ["Ga", 0.6692, 0.8344, 0.6105], ["Ga", 0.5008, 0.9993, 0.612], ["Ga", 0.6642, 0.3343, 0.6107], ["Ga", 0.8381, 0.6648, 0.6079], ["Ga", 0.8379, 0.1699, 0.6122], ["N", 0.1645, 0.6654, 0.5971], ["N", 0.34, 0.0069, 0.5964], ["N", 0.1669, 0.1683, 0.5957], ["N", 0.3345, 0.5041, 0.5977], ["N", 0.5009, 0.8333, 0.5971], ["N", 0.5009, 0.3387, 0.5965], ["N", 0.6719, 0.6701, 0.5965], ["N", 0.835, 0.0028, 0.5969], ["N", 0.6679, 0.1677, 0.5984], ["N", 0.8336, 0.4956, 0.5963], ["N", 0.001, 0.8351, 0.5951], ["N", 0.9979, 0.3356, 0.5964], ["Ga", 0.166, 0.6651, 0.5546], ["Ga", 0.3354, 0.0016, 0.554], ["Ga", 0.1668, 0.1669, 0.5536], ["Ga", 0.3337, 0.5012, 0.5547], ["Ga", 0.4997, 0.8332, 0.5547], ["Ga", 0.5004, 0.3343, 0.5541], ["Ga", 0.6672, 0.6674, 0.554], ["Ga", 0.8334, 0.0007, 0.5544], ["Ga", 0.6669, 0.1666, 0.5551], ["Ga", 0.8339, 0.4986, 0.5541], ["Ga", 0.0001, 0.8338, 0.5532], ["Ga", 0.9988, 0.3337, 0.5543], ["N", 0.0, 0.5, 0.5402], ["N", 0.1667, 0.8333, 0.5402], ["N", 0.0, 0.0, 0.5402], ["N", 0.1667, 0.3333, 0.5402], ["N", 0.3333, 0.6667, 0.5402], ["N", 0.3333, 0.1667, 0.5402], ["N", 0.5, 0.5, 0.5402], ["N", 0.6667, 0.8333, 0.5402], ["N", 0.5, 0.0, 0.5402], ["N", 0.6667, 0.3333, 0.5402], ["N", 0.8333, 0.6667, 0.5402], ["N", 0.8333, 0.1667, 0.5402], ["Ga", 0.0, 0.5, 0.4976], ["Ga", 0.1667, 0.8333, 0.4976], ["Ga", 0.0, 0.0, 0.4976], ["Ga", 0.1667, 0.3333, 0.4976], ["Ga", 0.3333, 0.6667, 0.4976], ["Ga", 0.3333, 0.1667, 0.4976], ["Ga", 0.5, 0.5, 0.4976], ["Ga", 0.6667, 0.8333, 0.4976], ["Ga", 0.5, 0.0, 0.4976], ["Ga", 0.6667, 0.3333, 0.4976], ["Ga", 0.8333, 0.6667, 0.4976], ["Ga", 0.8333, 0.1667, 0.4976], ["N", 0.1667, 0.6667, 0.4837], ["N", 0.3333, 1.0, 0.4837], ["N", 0.1667, 0.1667, 0.4837], ["N", 0.3333, 0.5, 0.4837], ["N", 0.5, 0.8333, 0.4837], ["N", 0.5, 0.3333, 0.4837], ["N", 0.6667, 0.6667, 0.4837], ["N", 0.8333, 1.0, 0.4837], ["N", 0.6667, 0.1667, 0.4837], ["N", 0.8333, 0.5, 0.4837], ["N", 0.0, 0.8333, 0.4837], ["N", 1.0, 0.3333, 0.4837], ["Ga", 0.1667, 0.6667, 0.4411], ["Ga", 0.3333, 1.0, 0.4411], ["Ga", 0.1667, 0.1667, 0.4411], ["Ga", 0.3333, 0.5, 0.4411], ["Ga", 0.5, 0.8333, 0.4411], ["Ga", 0.5, 0.3333, 0.4411], ["Ga", 0.6667, 0.6667, 0.4411], ["Ga", 0.8333, 1.0, 0.4411], ["Ga", 0.6667, 0.1667, 0.4411], ["Ga", 0.8333, 0.5, 0.4411], ["Ga", 0.0, 0.8333, 0.4411], ["Ga", 1.0, 0.3333, 0.4411], ["N", 0.0, 0.5, 0.4272], ["N", 0.1667, 0.8333, 0.4272], ["N", 0.0, 0.0, 0.4272], ["N", 0.1667, 0.3333, 0.4272], ["N", 0.3333, 0.6667, 0.4272], ["N", 0.3333, 0.1667, 0.4272], ["N", 0.5, 0.5, 0.4272], ["N", 0.6667, 0.8333, 0.4272], ["N", 0.5, 0.0, 0.4272], ["N", 0.6667, 0.3333, 0.4272], ["N", 0.8333, 0.6667, 0.4272], ["N", 0.8333, 0.1667, 0.4272], ["Ga", 0.0, 0.5, 0.3846], ["Ga", 0.1667, 0.8333, 0.3846], ["Ga", 0.0, 0.0, 0.3846], ["Ga", 0.1667, 0.3333, 0.3846], ["Ga", 0.3333, 0.6667, 0.3846], ["Ga", 0.3333, 0.1667, 0.3846], ["Ga", 0.5, 0.5, 0.3846], ["Ga", 0.6667, 0.8333, 0.3846], ["Ga", 0.5, 0.0, 0.3846], ["Ga", 0.6667, 0.3333, 0.3846], ["Ga", 0.8333, 0.6667, 0.3846], ["Ga", 0.8333, 0.1667, 0.3846], ["N", 0.1667, 0.6667, 0.3706], ["N", 0.3333, 1.0, 0.3706], ["N", 0.1667, 0.1667, 0.3706], ["N", 0.3333, 0.5, 0.3706], ["N", 0.5, 0.8333, 0.3706], ["N", 0.5, 0.3333, 0.3706], ["N", 0.6667, 0.6667, 0.3706], ["N", 0.8333, 1.0, 0.3706], ["N", 0.6667, 0.1667, 0.3706], ["N", 0.8333, 0.5, 0.3706], ["N", 0.0, 0.8333, 0.3706], ["N", 1.0, 0.3333, 0.3706], ["H", 0.3333, 1.0, 0.3484], ["H", 0.1667, 0.1667, 0.3484], ["H", 0.3333, 0.5, 0.3484], ["H", 0.5, 0.8333, 0.3484], ["H", 0.6667, 0.6667, 0.3484], ["H", 0.6667, 0.1667, 0.3484], ["H", 0.8333, 0.5, 0.3484], ["H", 0.0, 0.8333, 0.3484], ["H", 1.0, 0.3333, 0.3484], ["Ga", 0.999, 0.4981, 0.9981], ["Ga", 0.1637, 0.8289, 0.0], ["Ga", 0.9983, 0.9953, 0.9987], ["Ga", 0.1658, 0.339, 0.001], ["Ga", 0.3346, 0.6659, 0.0019], ["Ga", 0.3262, 0.1583, 0.0011], ["Ga", 0.4969, 0.4963, 0.0002], ["Ga", 0.6678, 0.8322, 0.0024], ["Ga", 0.5049, 0.0001, 0.9986], ["Ga", 0.6662, 0.3312, 0.9998], ["Ga", 0.8298, 0.66, 0.0009], ["Ga", 0.8367, 0.1728, 0.9991], ["N", 0.1653, 0.6636, 0.0136], ["N", 0.3344, 0.9953, 0.0135], ["N", 0.1619, 0.1656, 0.0129], ["N", 0.3357, 0.5002, 0.0153], ["N", 0.5019, 0.8347, 0.0147], ["N", 0.4969, 0.3281, 0.0134], ["N", 0.6637, 0.6619, 0.0146], ["N", 0.8362, 0.0034, 0.0131], ["N", 0.6669, 0.1669, 0.0137], ["N", 0.8319, 0.4958, 0.0139], ["N", 0.9968, 0.8298, 0.0143], ["N", 0.9992, 0.3358, 0.015], ["Ga", 0.1657, 0.6657, 0.0561], ["Ga", 0.3341, 0.9989, 0.0561], ["Ga", 0.1653, 0.1665, 0.0561], ["Ga", 0.3339, 0.5001, 0.057], ["Ga", 0.5002, 0.8341, 0.0568], ["Ga", 0.5, 0.3329, 0.0562], ["Ga", 0.6661, 0.6656, 0.0568], ["Ga", 0.8347, 0.0017, 0.056], ["Ga", 0.6667, 0.1666, 0.0561], ["Ga", 0.8335, 0.4992, 0.0563], ["Ga", 0.9995, 0.8331, 0.0564], ["Ga", 0.9996, 0.3341, 0.0566], ["N", 0.0, 0.5, 0.0705], ["N", 0.1667, 0.8333, 0.0705], ["N", 0.0, 0.0, 0.0705], ["N", 0.1667, 0.3333, 0.0705], ["N", 0.3333, 0.6667, 0.0705], ["N", 0.3333, 0.1667, 0.0705], ["N", 0.5, 0.5, 0.0705], ["N", 0.6667, 0.8333, 0.0705], ["N", 0.5, 0.0, 0.0705], ["N", 0.6667, 0.3333, 0.0705], ["N", 0.8333, 0.6667, 0.0705], ["N", 0.8333, 0.1667, 0.0705], ["Ga", 0.0, 0.5, 0.1131], ["Ga", 0.1667, 0.8333, 0.1131], ["Ga", 0.0, 0.0, 0.1131], ["Ga", 0.1667, 0.3333, 0.1131], ["Ga", 0.3333, 0.6667, 0.1131], ["Ga", 0.3333, 0.1667, 0.1131], ["Ga", 0.5, 0.5, 0.1131], ["Ga", 0.6667, 0.8333, 0.1131], ["Ga", 0.5, 0.0, 0.1131], ["Ga", 0.6667, 0.3333, 0.1131], ["Ga", 0.8333, 0.6667, 0.1131], ["Ga", 0.8333, 0.1667, 0.1131], ["N", 0.1667, 0.6667, 0.127], ["N", 0.3333, 1.0, 0.127], ["N", 0.1667, 0.1667, 0.127], ["N", 0.3333, 0.5, 0.127], ["N", 0.5, 0.8333, 0.127], ["N", 0.5, 0.3333, 0.127], ["N", 0.6667, 0.6667, 0.127], ["N", 0.8333, 1.0, 0.127], ["N", 0.6667, 0.1667, 0.127], ["N", 0.8333, 0.5, 0.127], ["N", 0.0, 0.8333, 0.127], ["N", 1.0, 0.3333, 0.127], ["Ga", 0.1667, 0.6667, 0.1696], ["Ga", 0.3333, 1.0, 0.1696], ["Ga", 0.1667, 0.1667, 0.1696], ["Ga", 0.3333, 0.5, 0.1696], ["Ga", 0.5, 0.8333, 0.1696], ["Ga", 0.5, 0.3333, 0.1696], ["Ga", 0.6667, 0.6667, 0.1696], ["Ga", 0.8333, 1.0, 0.1696], ["Ga", 0.6667, 0.1667, 0.1696], ["Ga", 0.8333, 0.5, 0.1696], ["Ga", 0.0, 0.8333, 0.1696], ["Ga", 1.0, 0.3333, 0.1696], ["N", 0.0, 0.5, 0.1835], ["N", 0.1667, 0.8333, 0.1835], ["N", 0.0, 0.0, 0.1835], ["N", 0.1667, 0.3333, 0.1835], ["N", 0.3333, 0.6667, 0.1835], ["N", 0.3333, 0.1667, 0.1835], ["N", 0.5, 0.5, 0.1835], ["N", 0.6667, 0.8333, 0.1835], ["N", 0.5, 0.0, 0.1835], ["N", 0.6667, 0.3333, 0.1835], ["N", 0.8333, 0.6667, 0.1835], ["N", 0.8333, 0.1667, 0.1835], ["Ga", 0.0, 0.5, 0.2261], ["Ga", 0.1667, 0.8333, 0.2261], ["Ga", 0.0, 0.0, 0.2261], ["Ga", 0.1667, 0.3333, 0.2261], ["Ga", 0.3333, 0.6667, 0.2261], ["Ga", 0.3333, 0.1667, 0.2261], ["Ga", 0.5, 0.5, 0.2261], ["Ga", 0.6667, 0.8333, 0.2261], ["Ga", 0.5, 0.0, 0.2261], ["Ga", 0.6667, 0.3333, 0.2261], ["Ga", 0.8333, 0.6667, 0.2261], ["Ga", 0.8333, 0.1667, 0.2261], ["N", 0.1667, 0.6667, 0.24], ["N", 0.3333, 1.0, 0.24], ["N", 0.1667, 0.1667, 0.24], ["N", 0.3333, 0.5, 0.24], ["N", 0.5, 0.8333, 0.24], ["N", 0.5, 0.3333, 0.24], ["N", 0.6667, 0.6667, 0.24], ["N", 0.8333, 1.0, 0.24], ["N", 0.6667, 0.1667, 0.24], ["N", 0.8333, 0.5, 0.24], ["N", 0.0, 0.8333, 0.24], ["N", 1.0, 0.3333, 0.24], ["H", 0.3333, 1.0, 0.2622], ["H", 0.1667, 0.1667, 0.2622], ["H", 0.3333, 0.5, 0.2622], ["H", 0.5, 0.8333, 0.2622], ["H", 0.6667, 0.6667, 0.2622], ["H", 0.6667, 0.1667, 0.2622], ["H", 0.8333, 0.5, 0.2622], ["H", 0.0, 0.8333, 0.2622], ["H", 1.0, 0.3333, 0.2622], ["O", 0.0431, 0.3585, 0.8789], ["O", 0.6277, 0.475, 0.7747], ["Ga", 0.9882, 0.6972, 0.8399], ["O", 0.373, 0.3172, 0.7026], ["Ga", 0.3527, 0.4123, 0.8378], ["O", 0.629, 0.9384, 0.9115], ["O", 0.7735, 0.7982, 0.8043], ["Ga", 0.7374, 0.2124, 0.8107], ["O", 0.1535, 0.8348, 0.9606], ["O", 0.1319, 0.2367, 0.7572], ["Hf", 0.8266, 0.37, 0.739], ["O", 0.0981, 0.8075, 0.697], ["O", 0.9029, 0.1554, 0.9122], ["Ga", 0.1194, 0.7144, 0.9296], ["Hf", 0.5579, 0.2928, 0.8737], ["Ga", 0.053, 0.3458, 0.7686], ["O", 0.8825, 0.5584, 0.7227], ["O", 0.7795, 0.7835, 0.9065], ["O", 0.4948, 0.5607, 0.813], ["Ga", 0.7588, 0.9171, 0.8309], ["O", 0.8756, 0.6584, 0.6471], ["Ga", 0.3487, 0.5213, 0.9404], ["O", 0.3513, 0.7702, 0.7076], ["O", 0.3879, 0.467, 0.7472], ["O", 0.2201, 0.8966, 0.9106], ["O", 0.8414, 0.769, 0.6923], ["O", 0.6013, 0.8005, 0.8541], ["Ga", 0.5283, 0.3134, 0.7998], ["O", 0.9046, 0.0133, 0.8535], ["O", 0.1993, 0.4958, 0.7842], ["O", 0.1682, 0.3993, 0.9639], ["O", 0.3152, 0.1455, 0.9608], ["O", 0.3104, 0.7727, 0.8671], ["O", 0.1259, 0.3062, 0.6477], ["Ga", 0.0038, 0.8314, 0.6654], ["O", 0.6746, 0.9934, 0.7059], ["O", 0.0777, 0.1896, 0.698], ["O", 0.3804, 0.2009, 0.7564], ["O", 0.4367, 0.3926, 0.8693], ["O", 0.3332, 0.2128, 0.6493], ["Ga", 0.4591, 0.1015, 0.7384], ["O", 0.818, 0.3261, 0.6955], ["Ga", 0.2279, 0.3322, 0.7213], ["Ga", 0.6733, 0.9992, 0.6675], ["O", 0.0255, 0.9979, 0.6495], ["O", 0.5992, 0.1677, 0.8976], ["O", 0.4615, 0.4581, 0.9599], ["Ga", 0.3497, 0.6241, 0.6854], ["O", 0.0127, 0.5616, 0.8577], ["Ga", 0.9506, 0.7535, 0.723], ["O", 0.8555, 0.224, 0.9607], ["Ga", 0.4765, 0.3057, 0.9459], ["O", 0.2345, 0.3878, 0.9135], ["Ga", 0.4884, 0.3645, 0.6693], ["Ga", 0.2831, 0.2733, 0.894], ["O", 0.4216, 0.2444, 0.9098], ["Ga", 0.1745, 0.5605, 0.8747], ["Hf", 0.9969, 0.318, 0.682], ["Ga", 0.5337, 0.8459, 0.724], ["O", 0.297, 0.5426, 0.849], ["O", 0.873, 0.3104, 0.7807], ["Ga", 0.5227, 0.8251, 0.9439], ["O", 0.6396, 0.4869, 0.697], ["Ga", 0.803, 0.6432, 0.8903], ["O", 0.7479, 0.2697, 0.8483], ["Ga", 0.8894, 0.3778, 0.8724], ["O", 0.5254, 0.6827, 0.701], ["Ga", 0.5493, 0.9203, 0.7842], ["Ga", 0.9515, 0.8448, 0.7894], ["Ga", 0.7042, 0.5994, 0.8156], ["Hf", 0.5287, 0.4063, 0.7358], ["Ga", 0.0015, 0.136, 0.882], ["O", 0.1102, 0.0187, 0.8017], ["O", 0.9209, 0.6717, 0.8023], ["O", 0.4771, 0.6707, 0.9157], ["Hf", 0.8152, 0.4886, 0.6763], ["O", 0.8004, 0.64, 0.9609], ["O", 0.974, 0.4666, 0.6535], ["O", 0.9925, 0.9598, 0.9579], ["O", 0.6788, 0.8409, 0.6509], ["Hf", 0.7089, 0.1347, 0.9265], ["O", 0.6797, 0.8271, 0.9623], ["Ga", 0.1591, 0.1713, 0.6649], ["O", 0.5036, 0.9844, 0.6525], ["O", 0.3414, 0.2741, 0.8092], ["Hf", 0.4031, 0.5986, 0.7802], ["O", 0.5715, 0.1765, 0.795], ["O", 0.2049, 0.4609, 0.6976], ["O", 0.3816, 0.0477, 0.7027], ["O", 0.8517, 0.3621, 0.9131], ["O", 0.7034, 0.0242, 0.8077], ["O", 0.62, 0.277, 0.7345], ["O", 0.5494, 0.9988, 0.9593], ["O", 0.3163, 0.6899, 0.6518], ["Hf", 0.3105, 0.8836, 0.6795], ["O", 0.6277, 0.4166, 0.8318], ["Ga", 0.2245, 0.1684, 0.7781], ["O", 0.4122, 0.7733, 0.8049], ["Ga", 0.1694, 0.0032, 0.9364], ["O", 0.1586, 0.5813, 0.9147], ["O", 0.178, 0.8672, 0.6464], ["O", 0.8342, 0.1559, 0.653], ["O", 0.492, 0.9679, 0.7517], ["O", 0.8159, 0.6762, 0.852], ["Ga", 0.6255, 0.7907, 0.8933], ["Ga", 0.817, 0.4906, 0.9371], ["Ga", 0.8226, 0.8068, 0.9459], ["O", 0.5256, 0.5342, 0.651], ["O", 0.9839, 0.8709, 0.7515], ["O", 0.9427, 0.6558, 0.914], ["O", 0.3659, 0.1009, 0.8563], ["O", 0.6482, 0.3584, 0.6509], ["O", 0.1231, 0.8777, 0.8496], ["O", 0.5502, 0.776, 0.7595], ["Ga", 0.4171, 0.7326, 0.843], ["O", 0.6871, 0.4616, 0.9006], ["O", 0.9833, 0.5131, 0.9581], ["Hf", 0.0325, 0.3626, 0.9301], ["O", 0.3666, 0.6791, 0.9624], ["Ga", 0.2815, 0.9217, 0.8733], ["Ga", 0.6611, 0.6938, 0.6766], ["Ga", 0.1909, 0.0706, 0.8397], ["O", 0.9914, 0.3449, 0.7303], ["O", 0.6523, 0.3363, 0.9582], ["O", 0.175, 0.2187, 0.8558], ["O", 0.1286, 0.0959, 0.9054]]}, "definitions": "The barrier for holes is the channel's valence edge less the insulator's, and that for electrons is the insulator's conduction edge less the channel's. By our own rule, the glass's valence edge passes over one filled level for every 20 anions, which in oxides usually puts it 0.2 to 0.7 eV under the highest, and with nitrogen can put it further. Its conduction edge passes over up to as many empty levels that are spread over fewer than ten atoms.", "run_times": ["r²SCAN and HSE06 on the channel's crystal (4 atoms): 11 s on 16 vCPUs (Intel Xeon).", "melt, quench and vibrations of the glass with PET-MAD, 6 runs (117 atoms): 2,492 to 3,789 s each on 4 vCPUs (AMD EPYC).", "r²SCAN relaxation of the glass in the DFT code, 6 runs (117 atoms): 137 to 521 s each on 16 vCPUs (AMD EPYC, Intel Xeon).", "levels of the glass in the DFT code, once with HSE06 and twice with dielectric-dependent PBE0, 6 runs (117 atoms): 489 to 868 s each on 16 vCPUs (AMD EPYC).", "melt and quench of the insulator on the channel with PET-MAD, 10 runs (294 atoms): 1,114 to 2,622 s each on 16 vCPUs (AMD EPYC).", "r²SCAN relaxation of the stack in the DFT code, 10 runs (384 atoms): 369 to 1,720 s each on 16 vCPUs (AMD EPYC, Intel Xeon)."]}